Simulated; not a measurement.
{"formula": "LuB4", "space_group": "P4/mbm", "property": "electric field gradients and quadrupole couplings", "method": {"name": "r²SCAN", "program": "dft", "known_error": "In our tests on 74 crystals, 83 quadrupole couplings of various elements lay typically 10% from the measured ones, and within 25% four times in five, though small ones can be far off."}, "notes": ["The gradients are for atoms at rest. Vzz is the tensor's principal value of largest size. A coupling is the size of eQVzz/h, for the isotope's tabulated quadrupole moment Q (Stone, IAEA, INDC(NDS)-0833, 2021). A site's number counts its element's sites in the structure's order.", "Spin–orbit coupling is left out, which can move the gradients at and beside Lu. In our tests it moved some heavy elements' by next to nothing, and Bi's in Bi₂Se₃ by over half."], "caution": "Some of these results are doubtful; see the notes after them.", "values": {"sites": {"Lu": {"Vzz_1e21_V_per_m2": -3.53, "asymmetry": 0.23, "isotope": "175Lu", "quadrupole_coupling_size_MHz": 298, "highest_NQR_line_MHz": 63.6}, "B1": {"Vzz_1e21_V_per_m2": -1.1, "asymmetry": 0.0, "Vzz_axis": "along c (towards a neighbouring B)", "isotope": "11B", "quadrupole_coupling_size_MHz": 1.08, "highest_NQR_line_MHz": 0.541}, "B2": {"Vzz_1e21_V_per_m2": 1.53, "asymmetry": 0.02, "Vzz_axis": "along c", "isotope": "11B", "quadrupole_coupling_size_MHz": 1.5, "highest_NQR_line_MHz": 0.751}, "B3": {"Vzz_1e21_V_per_m2": -1.04, "asymmetry": 0.47, "Vzz_axis": "at right angles to c (towards a neighbouring B)", "isotope": "11B", "quadrupole_coupling_size_MHz": 1.02, "highest_NQR_line_MHz": 0.53}}}, "structure": {"cell": {"a": 7.015, "c": 3.962}, "sites": [["Lu", "4g", 0.1804, 0.6804, 0], ["B", "4e", 0, 0, 0.2023], ["B", "4h", 0.4131, 0.9131, 0.5], ["B", "8j", 0.0386, 0.1769, 0.5]], "relaxed_in": "r²SCAN", "starting_structure": "a calculated one from the Materials Project"}, "ground_state": {"method": "r²SCAN", "program": "dft", "energy_above_hull_meV_per_atom": 0, "magnetic_order": "none"}, "notes_on_the_results": {"notes": ["By Löwdin's projections, B1's p orbital along the axis of Vzz holds 0.92 electrons, and the two across it 0.81 each on average; B2's p orbital along the axis of Vzz holds 0.81 electrons, and the two across it 0.91 each on average; B3's p orbital along the axis of Vzz holds 0.90 electrons, and the two across it 0.79 each on average. These counts move charge from anions to cations, so they compare only between sites with like neighbours, and to about 0.03 electron. In our tests an imbalance of under 0.2 electron followed the gradient poorly.", "At Lu, a coarser mesh of k-points may change the gradient by up to a quarter, or by 0.04 × 10²¹ V/m² where it is small."]}, "run_times": {"this_property": ["r²SCAN single point with electric field gradients, 2 runs (20 atoms): 8 s (448 k-points) and 13 s (980 k-points) on 16 vCPUs (AMD EPYC).", "r²SCAN single point (20 atoms, 448 k-points): 10 s on 16 vCPUs (AMD EPYC).", "Together these used 8.3 vCPU-minutes."]}}